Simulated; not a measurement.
{"formula": "Cs3AlAs2", "space_group": "P2_1/c", "property": "relaxed structure and formation energy", "method": {"name": "r²SCAN+rVV10", "program": "dft"}, "notes": ["A learned potential took the relaxation's first steps, and DFT finished it. No distortion of lower symmetry was looked for, except any that an order of spins or orbitals brings, so the crystal may be unstable against one.", "The hull is built from a list of measured and predicted phases of these elements, in the same method. Most of those were relaxed by a learned potential and then loosely by DFT, which in a few left the potential's cell as it was.", "A label such as Cs1 counts that element's sites, in the structure's order.", "The formation energy is relative to bcc Cs, fcc Al and grey As.", "The gap in r²SCAN+rVV10 is typically 20 to 30% too narrow, by our tests."], "caution": "Some of these results are doubtful; see the notes after them.", "values": {"formation_energy_eV_per_atom": -0.689, "energy_above_hull_meV_per_atom": 3, "cohesive_energy_eV_per_atom": 2.72, "band_gap_eV": 1.19, "gap_is_direct": false, "least_direct_gap_eV": 1.21, "density_g_per_cm3": 4.02, "volume_Å3_per_atom": 39.6, "magnetic_order": "none", "dimensions_of_bonding": 3, "is_polar": false, "nearest_neighbours_Å": {"Al–As": 2.33, "Cs–As": 3.55, "Cs–Al": 3.62}, "neighbours": {"Cs1": "4 As at 3.57 to 3.74 Å [CsAs₄, with angles of 72 to 140°]", "Cs2": "5 As at 3.65 to 4.19 Å, 3 Al (1 at 3.79, 1 at 3.92 and 1 at 4.17 Å) and 4 Cs at 3.87 to 4.28 Å [1 more As at 4.49 Å]", "Cs3": "3 Al (1 at 3.62, 1 at 3.93 and 1 at 4.18 Å), 5 As at 3.70 to 4.18 Å and 4 Cs at 3.91 to 4.23 Å [1 more As at 4.61 Å]", "Cs4": "5 As at 3.55 to 4.13 Å, 1 Al at 3.80 Å and 5 Cs at 3.99 to 4.24 Å", "Cs5": "4 As at 3.58 to 3.73 Å, 6 Cs at 3.84 to 4.22 Å and 1 Al at 3.91 Å", "Cs6": "6 As at 3.73 to 4.20 Å, 2 Al at 3.79 and 3.94 Å and 5 Cs at 3.84 to 4.23 Å", "Al1": "3 As (1 at 2.33 and 2 at 2.43 Å), 1 Al at 2.96 Å and 6 Cs at 3.62 to 4.18 Å [AlAs₃ trigonal plane]", "Al2": "3 As (1 at 2.35, 1 at 2.44 and 1 at 2.45 Å), 1 Al at 2.96 Å and 5 Cs at 3.79 to 3.94 Å [AlAs₃ trigonal plane]", "As1 and As4": "2 Al at 2.43 to 2.45 Å (75° apart) and 7 Cs at 3.58 to 4.19 Å", "As2": "1 Al at 2.33 Å and 7 Cs at 3.55 to 3.87 Å", "As3": "1 Al at 2.35 Å and 8 Cs at 3.60 to 4.20 Å"}, "lowest_mixture_of_other_formulas": [{"formula": "Cs6AlAs3", "space_group": "P2_1/m", "share_of_atoms": 0.556, "formation_energy_eV_per_atom": -0.64, "structure_is_by_analogy": true}, {"formula": "Cs3Al2As3", "space_group": "P2_1/m", "share_of_atoms": 0.444, "formation_energy_eV_per_atom": -0.755, "structure_is_by_analogy": true}], "energy_above_that_mixture_meV_per_atom": 3}, "measured": ["Measured at an unlisted temperature: a = 11.458 Å, b = 8.831 Å, c = 19.453 Å and β = 99.68° (Somer et al., Zeitschrift für Kristallographie 192, 269, 1990; COD 8104457). The relaxed volume is 2.0% smaller. In the measured cell, the relaxed fractional coordinates put every atom within 0.10 Å of its measured place.", "Measured: volume 40.42 Å³/atom (diffraction)."], "structure": {"cell": {"a": 11.341, "b": 8.787, "c": 19.31, "beta": 99.02}, "sites": [["Cs", "4e", 0.0818, 0.0478, 0.2465], ["Cs", "4e", 0.1535, 0.5163, 0.9689], ["Cs", "4e", 0.2647, 0.0794, 0.9231], ["Cs", "4e", 0.2924, 0.1226, 0.6621], ["Cs", "4e", 0.3581, 0.7364, 0.2889], ["Cs", "4e", 0.3774, 0.565, 0.6138], ["Al", "4e", 0.0451, 0.6145, 0.5539], ["Al", "4e", 0.4641, 0.0535, 0.4269], ["As", "4e", 0.0498, 0.1611, 0.0661], ["As", "4e", 0.1072, 0.7046, 0.14], ["As", "4e", 0.4016, 0.1399, 0.3118], ["As", "4e", 0.491, 0.71, 0.9681]], "relaxed_in": "r²SCAN+rVV10", "before_relaxation": {"source": "a measured one from the Crystallography Open Database", "space_group": "P2_1/c", "cell": {"a": 11.458, "b": 8.831, "c": 19.453, "beta": 99.68}, "sites": [["Cs", "4e", 0.0834, 0.0551, 0.2441], ["Cs", "4e", 0.153, 0.5216, 0.9681], ["Cs", "4e", 0.2604, 0.0828, 0.9218], ["Cs", "4e", 0.2937, 0.1185, 0.6616], ["Cs", "4e", 0.3597, 0.7395, 0.2888], ["Cs", "4e", 0.3779, 0.5653, 0.612], ["Al", "4e", 0.0477, 0.6146, 0.5534], ["Al", "4e", 0.4632, 0.0539, 0.4265], ["As", "4e", 0.057, 0.1599, 0.0639], ["As", "4e", 0.1028, 0.7082, 0.1418], ["As", "4e", 0.4017, 0.1423, 0.3121], ["As", "4e", 0.4918, 0.7072, 0.9674]]}}, "notes_on_the_results": {"notes": ["Through its 3 As, each Al shares an edge with 1 Al. That count leaves out Cs.", "Learned potentials relaxed some other structures of this formula and put them higher, and DFT didn't calculate them, so one may still be lower. The nearest is in space group Ibam, and is estimated to lie about 30 meV per atom higher.", "The relaxed crystal is itself among the listed phases, one from the Materials Project, and the Materials Project or the COD lists a sample in its space group.", "No moments survive from a start with parallel spins.", "The band gap is indirect, from the zone-boundary point k = (0.5, 0, 0) to Γ. At their nearest, the two edges' k-points lie 0.28 Å⁻¹ apart. The least direct gap lies at Γ. Here k is in the reciprocal axes of the conventional cell."], "on_the_method": {"known_error": "On compounds with a large volume per atom in our tests, it missed measured formation enthalpies by 0.06 eV per atom and volumes by 1.7% on average. Its competing phases and elements may have used any of our builds. Put on one zero, their energies agreed within 0.13 meV per atom in nine of ten, but about one magnetic run in fifty ended in another state."}}, "run_times": {"relaxation_and_ground_state": ["The learned potential PET-MAD, first guess at the structure, which DFT may not use (48 atoms): 9 s on 4 vCPUs (AMD EPYC).", "r²SCAN+rVV10 single point (48 atoms, 9 k-points, spin-polarised): 30 s on 16 vCPUs (AMD EPYC).", "r²SCAN+rVV10 relaxation, 2 runs (48 atoms): 28 s (24 k-points, 2 steps) and 33 s (9 k-points, 7 steps) on 16 vCPUs.", "r²SCAN+rVV10 single point with band energies, 3 runs (48 atoms, 9 k-points): from 35 s (bands at 17 k-points) to 2.0 min (bands at 37 k-points) on 16 vCPUs, summing to 3.2 min.", "Together these used 76 vCPU-minutes."]}}